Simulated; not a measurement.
{"formula": "Cu2Au12Zn5", "space_group": "C2/m", "property": "electric field gradients and quadrupole couplings", "method": {"name": "r²SCAN", "program": "dft", "known_error": "These runs use's own PAW data, which differ from the ground state's."}, "notes": ["The gradients are for atoms at rest. Vzz is the tensor's principal value of largest size. A coupling is the size of eQVzz/h, for the isotope's tabulated quadrupole moment Q (Stone, IAEA, INDC(NDS)-0833, 2021). A site's number counts its element's sites in the structure's order.", "Spin–orbit coupling is left out, which can move the gradients at and beside Au. In our tests it moved some heavy elements' by next to nothing, and Bi's in Bi₂Se₃ by over half."], "caution": "Some of these results are doubtful; see the notes after them.", "structure": {"cell": {"a": 12.964, "b": 7.304, "c": 6.74, "beta": 98.6}, "sites": [["Cu", "4g", 0, 0.1968, 0], ["Au", "4i", 0.1328, 0, 0.8459], ["Au", "4i", 0.4589, 0, 0.7854], ["Au", "8j", 0.1077, 0.3005, 0.5811], ["Au", "8j", 0.187, 0.2004, 0.2046], ["Zn", "2c", 0, 0, 0.5], ["Zn", "4i", 0.2424, 0, 0.5531], ["Zn", "4i", 0.336, 0, 0.0636]], "relaxed_in": "r²SCAN", "starting_structure": "a calculated one from the Alexandria database"}, "values": {"sites": {"Cu": {"Vzz_1e21_V_per_m2": 1.52, "asymmetry": 0.25, "isotope": "63Cu", "quadrupole_coupling_size_MHz": 8.1, "highest_NQR_line_MHz": 4.09}, "Au1": {"Vzz_1e21_V_per_m2": 15.7, "asymmetry": 0.98, "isotope": "197Au", "quadrupole_coupling_size_MHz": 208, "highest_NQR_line_MHz": 119}, "Au2": {"Vzz_1e21_V_per_m2": 5.1, "asymmetry": 0.28, "Vzz_axis": "at 52° to its shortest bond (to Zn)", "isotope": "197Au", "quadrupole_coupling_size_MHz": 67.5, "highest_NQR_line_MHz": 34.2}, "Au3": {"Vzz_1e21_V_per_m2": -6.9, "asymmetry": 0.96, "Vzz_axis": "at 67° to its shortest bond (to Zn)", "isotope": "197Au", "quadrupole_coupling_size_MHz": 91.3, "highest_NQR_line_MHz": 52.2}, "Au4": {"Vzz_1e21_V_per_m2": 14.7, "asymmetry": 0.21, "Vzz_axis": "at 82° to its shortest bond (to Cu)", "isotope": "197Au", "quadrupole_coupling_size_MHz": 195, "highest_NQR_line_MHz": 98.2}, "Zn1": {"Vzz_1e21_V_per_m2": 9.9, "asymmetry": 0.1, "isotope": "67Zn", "quadrupole_coupling_size_MHz": 29.2, "highest_NQR_line_MHz": 8.75}, "Zn2": {"Vzz_1e21_V_per_m2": 3.14, "asymmetry": 0.77, "isotope": "67Zn", "quadrupole_coupling_size_MHz": 9.28, "highest_NQR_line_MHz": 2.55}, "Zn3": {"Vzz_1e21_V_per_m2": -3.33, "asymmetry": 0.77, "isotope": "67Zn", "quadrupole_coupling_size_MHz": 9.83, "highest_NQR_line_MHz": 2.7}}}, "ground_state": {"method": "r²SCAN", "program": "dft", "energy_above_hull_meV_per_atom": 47, "magnetic_order": "none"}, "notes_on_the_results": {"notes": ["At Au2, a coarser mesh of k-points changes the gradient by 8%.", "At Au3, a coarser mesh of k-points changes the gradient by 8%.", "By Löwdin's projections in the DFT code, Au1's d orbitals hold 9.78 electrons, and dxy + dx²−y² − (dxz + dyz)/2 − dz² is −0.02, with z along the axis of Vzz; Au3's d orbitals hold 9.77 electrons, and dxy + dx²−y² − (dxz + dyz)/2 − dz² is 0.00, with z along the axis of Vzz; Au4's d orbitals hold 9.78 electrons, and dxy + dx²−y² − (dxz + dyz)/2 − dz² is −0.04, with z along the axis of Vzz. These counts move charge from anions to cations, so they compare only between sites with like neighbours, and to about 0.03 electron. A positive imbalance makes Vzz more positive, but uneven p orbitals, which aren't counted, often outweigh it.", "The gradient at Au1, Au2, Au3 and Au4 is less sure than the known error says. Those of linear gold(I) were 11 to 38% too small, and those of square-planar gold(III) up to 1.9 mm/s off, most of all where the measured one is near zero.", "At Cu, Zn1, Zn2 and Zn3, a coarser mesh of k-points may change the gradient by up to a quarter, or by 0.04 × 10²¹ V/m² where it is small.", "Where the asymmetry is near 1, Vzz's sign and axis say little."]}, "run_times": {"this_property": ["r²SCAN single point with electric field gradients (19 atoms, 640 k-points): 75 s on 16 vCPUs (Intel Xeon).", "r²SCAN single point with electric field gradients on a coarser k-mesh as a check (19 atoms, 336 k-points): 62 s on 16 vCPUs (Intel Xeon).", "r²SCAN single point (19 atoms, 336 k-points): 1.7 min on 16 vCPUs (Intel Xeon).", "Together these used 64 vCPU-minutes."]}}